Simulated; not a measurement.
{"series": "A free film of a compound in the phase polar orthorhombic (Pca2₁) with (111) faces, 10 layers of cations thick, at its crystal's own lattice, bare", "what_changes": "the compound", "about": "These values are gathered from the members' own records, and the series may have further members that aren't given here. A pair of members is compared in the methods that have both. The methods disagree on it if two put it in opposite orders, each by more than any stated margin, and it's otherwise too close to tell if one is within that margin. Signs are counted likewise. A percentage is null where the mean size is within the margin. Agreement between methods doesn't show that they're right.", "quantities": [{"quantity": "the film's energy over the compound's usual crystal, in meV per cation", "methods_and_checks": ["Single points, in VASP unless another code is named, on r²SCAN+rVV10 structures that the learned potential PET-MAD searched, at 0 K with static nuclei. One-shot HSE06 is HSE06's energy and levels on r²SCAN+rVV10's orbitals, without self-consistency. r²SCAN+rVV10's bare surface energies, as means over Wulff shapes, against 17 measured on oxides, nearly all by calorimetry on powders: 28% off on average (our mark is 25%), and 7 are too large in size; the changes between them are 79% off (mark 50%), and 37 of 49 go the right way. This missed our marks. The measurements disagree too: monoclinic ZrO2 has 3.45 J/m² by its heat of solution (Radha et al., 2009), and 1.93 by that of adsorbing water (Drazin and Castro, 2015). r²SCAN+rVV10's shifts of the outer atoms, against 18 from diffraction on TiO2, Al2O3, MgO and ZnO: 64% off on average (our mark is 40%), and 12 are too large in size; 16 of 18 have the right sign. This missed our marks. A search with twice the effort, from another seed, found a lower form, by over 0.02 J/m², in 0 of 40 bare films that keep their phase. The largest gain was 0.00 J/m², or 0% of their mean surface energy. The records give the forms so found, but a film with no such start may have missed as much."], "members": [{"member": "HfO2", "note": "Its faces have over 11 μC/cm² of uncancelled charge. A triplet of the film was tried, and didn't converge.", "r²SCAN+rVV10": 319.4, "r²SCAN": 297.5, "PBEsol": 285.0, "LDA": 309.8, "one-shot HSE06": 284.4}, {"member": "ZrO2", "note": "A film that we count as having left this phase is 0.02 J/m² lower in r²SCAN+rVV10. Its faces have over 11 μC/cm² of uncancelled charge.", "r²SCAN+rVV10": 283.7, "r²SCAN": 262.5, "PBEsol": 257.5, "LDA": 281.9, "one-shot HSE06": 258.4}, {"member": "Hf0.5Zr0.5O2", "note": "Its faces have over 11 μC/cm² of uncancelled charge. A triplet of the film was tried, and didn't converge.", "r²SCAN+rVV10": 296.2, "r²SCAN": 275.2, "PBEsol": 267.4, "LDA": 290.4, "one-shot HSE06": 268.3}], "agreement": {"margin": 3.0, "all methods": {"on_each_member's_sign": {"agree": 3, "disagree": 0}, "on_each_pair's_order": {"agree": 3, "disagree": 0}}, "r²SCAN against r²SCAN+rVV10": {"on_each_member's_sign": {"agree": 3, "disagree": 0}, "on_each_pair's_order": {"agree": 3, "disagree": 0}, "mean_difference": -21.4, "mean_absolute_difference_as_percent_of_the_mean_size": 7.1, "mean_absolute_difference_in_changes_between_members_as_percent_of_their_mean_size": 2.5}, "PBEsol against r²SCAN+rVV10": {"on_each_member's_sign": {"agree": 3, "disagree": 0}, "on_each_pair's_order": {"agree": 3, "disagree": 0}, "mean_difference": -29.8, "mean_absolute_difference_as_percent_of_the_mean_size": 9.9, "mean_absolute_difference_in_changes_between_members_as_percent_of_their_mean_size": 23.0}, "LDA against r²SCAN+rVV10": {"on_each_member's_sign": {"agree": 3, "disagree": 0}, "on_each_pair's_order": {"agree": 3, "disagree": 0}, "mean_difference": -5.73, "mean_absolute_difference_as_percent_of_the_mean_size": 1.9, "mean_absolute_difference_in_changes_between_members_as_percent_of_their_mean_size": 21.8}, "one-shot HSE06 against r²SCAN+rVV10": {"on_each_member's_sign": {"agree": 3, "disagree": 0}, "on_each_pair's_order": {"agree": 3, "disagree": 0}, "mean_difference": -29.4, "mean_absolute_difference_as_percent_of_the_mean_size": 9.8, "mean_absolute_difference_in_changes_between_members_as_percent_of_their_mean_size": 27.2}}}, {"quantity": "the film's gap, in eV", "methods_and_checks": ["Single points, in VASP unless another code is named, on r²SCAN+rVV10 structures that the learned potential PET-MAD searched, at 0 K with static nuclei. One-shot HSE06 is HSE06's energy and levels on r²SCAN+rVV10's orbitals, without self-consistency. The crystals' ionisation energies in HSE06, one-shot or self-consistent, against 9 from photoemission on oxides and GaN: 7% off on average (our mark is 10%), and 3 are too large in size; the changes between them are 71% off (mark 50%), and 24 of 27 go the right way. This missed our marks. A search with twice the effort, from another seed, found a lower form, by over 0.02 J/m², in 0 of 40 bare films that keep their phase. The largest gain was 0.00 J/m², or 0% of their mean surface energy. The records give the forms so found, but a film with no such start may have missed as much. One-shot gaps are wider than self-consistent ones by 10% in TiO2, 32% in CeO2, and within 5% of them in our other compounds that had both."], "members": [{"member": "HfO2", "note": "Its faces have over 11 μC/cm² of uncancelled charge. A triplet of the film was tried, and didn't converge.", "r²SCAN+rVV10": 0.39, "one-shot HSE06": 1.56}, {"member": "ZrO2", "note": "A film that we count as having left this phase is 0.02 J/m² lower in r²SCAN+rVV10. Its faces have over 11 μC/cm² of uncancelled charge.", "r²SCAN+rVV10": 1.03, "one-shot HSE06": 2.24}, {"member": "Hf0.5Zr0.5O2", "note": "Its faces have over 11 μC/cm² of uncancelled charge. A triplet of the film was tried, and didn't converge.", "r²SCAN+rVV10": 0.77, "one-shot HSE06": 1.97}], "agreement": {"margin": 0.05, "one-shot HSE06 against r²SCAN+rVV10": {"on_each_member's_sign": {"agree": 3, "disagree": 0}, "on_each_pair's_order": {"agree": 3, "disagree": 0}, "mean_difference": 1.19, "mean_absolute_difference_as_percent_of_the_mean_size": 163.5, "mean_absolute_difference_in_changes_between_members_as_percent_of_their_mean_size": 6.3}}}, {"quantity": "the vacuum's level beside the polarisation's negative face, over that beside its positive one, in eV", "methods_and_checks": ["Single points, in VASP unless another code is named, on r²SCAN+rVV10 structures that the learned potential PET-MAD searched, at 0 K with static nuclei. One-shot HSE06 is HSE06's energy and levels on r²SCAN+rVV10's orbitals, without self-consistency. It hasn't been checked against measurements. A search with twice the effort, from another seed, found a lower form, by over 0.02 J/m², in 0 of 40 bare films that keep their phase. The largest gain was 0.00 J/m², or 0% of their mean surface energy. The records give the forms so found, but a film with no such start may have missed as much."], "members": [{"member": "HfO2", "note": "Its faces have over 11 μC/cm² of uncancelled charge. A triplet of the film was tried, and didn't converge.", "r²SCAN+rVV10": 4.67, "r²SCAN": 4.67, "PBEsol": 4.23, "LDA": 4.21}, {"member": "ZrO2", "note": "A film that we count as having left this phase is 0.02 J/m² lower in r²SCAN+rVV10. Its faces have over 11 μC/cm² of uncancelled charge.", "r²SCAN+rVV10": 3.3, "r²SCAN": 3.3, "PBEsol": 2.98, "LDA": 3.02}, {"member": "Hf0.5Zr0.5O2", "note": "Its faces have over 11 μC/cm² of uncancelled charge. A triplet of the film was tried, and didn't converge.", "r²SCAN+rVV10": 3.96, "r²SCAN": 3.96, "PBEsol": 3.6, "LDA": 3.6}], "agreement": {"margin": 0.05, "all methods": {"on_each_member's_sign": {"agree": 3, "disagree": 0}, "on_each_pair's_order": {"agree": 3, "disagree": 0}}, "r²SCAN against r²SCAN+rVV10": {"on_each_member's_sign": {"agree": 3, "disagree": 0}, "on_each_pair's_order": {"agree": 3, "disagree": 0}, "mean_difference": 0.0, "mean_absolute_difference_as_percent_of_the_mean_size": 0.0, "mean_absolute_difference_in_changes_between_members_as_percent_of_their_mean_size": 0.0}, "PBEsol against r²SCAN+rVV10": {"on_each_member's_sign": {"agree": 3, "disagree": 0}, "on_each_pair's_order": {"agree": 3, "disagree": 0}, "mean_difference": -0.373, "mean_absolute_difference_as_percent_of_the_mean_size": 9.4, "mean_absolute_difference_in_changes_between_members_as_percent_of_their_mean_size": 8.8}, "LDA against r²SCAN+rVV10": {"on_each_member's_sign": {"agree": 3, "disagree": 0}, "on_each_pair's_order": {"agree": 3, "disagree": 0}, "mean_difference": -0.367, "mean_absolute_difference_as_percent_of_the_mean_size": 9.2, "mean_absolute_difference_in_changes_between_members_as_percent_of_their_mean_size": 13.1}}}, {"quantity": "the polar shift in the film's middle, as a percentage of the crystal's", "methods_and_checks": ["Single points, in VASP unless another code is named, on r²SCAN+rVV10 structures that the learned potential PET-MAD searched, at 0 K with static nuclei. One-shot HSE06 is HSE06's energy and levels on r²SCAN+rVV10's orbitals, without self-consistency. It hasn't been checked against measurements. A search with twice the effort, from another seed, found a lower form, by over 0.02 J/m², in 0 of 40 bare films that keep their phase. The largest gain was 0.00 J/m², or 0% of their mean surface energy. The records give the forms so found, but a film with no such start may have missed as much."], "members": [{"member": "HfO2", "note": "Its faces have over 11 μC/cm² of uncancelled charge. A triplet of the film was tried, and didn't converge.", "r²SCAN+rVV10": 74.0}, {"member": "ZrO2", "note": "A film that we count as having left this phase is 0.02 J/m² lower in r²SCAN+rVV10. Its faces have over 11 μC/cm² of uncancelled charge.", "r²SCAN+rVV10": 71.0}, {"member": "Hf0.5Zr0.5O2", "note": "Its faces have over 11 μC/cm² of uncancelled charge. A triplet of the film was tried, and didn't converge.", "r²SCAN+rVV10": 75.0}]}]}